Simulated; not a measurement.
{"formula": "VWRuPt", "space_group": "Pmmm", "property": "electric field gradients and quadrupole couplings", "method": {"name": "r²SCAN", "program": "dft", "known_error": "These runs use's own PAW data, which differ from the ground state's."}, "notes": ["The gradients are for atoms at rest. Vzz is the tensor's principal value of largest size. A coupling is the size of eQVzz/h, for the isotope's tabulated quadrupole moment Q (Stone, IAEA, INDC(NDS)-0833, 2021).", "Spin–orbit coupling is left out, which can move the gradients at and beside W and Pt. In our tests it moved some heavy elements' by next to nothing, and Bi's in Bi₂Se₃ by over half.", "We haven't compared a gradient at W and Pt with measurement, so the known error doesn't cover it."], "caution": "Some of these results are doubtful; see the notes after them.", "values": {"sites": {"V": {"Vzz_1e21_V_per_m2": 2.45, "asymmetry": 0.52, "isotope": "51V", "quadrupole_coupling_size_MHz": 3.08, "highest_NQR_line_MHz": 0.64}, "W": {"Vzz_1e21_V_per_m2": -1.55, "asymmetry": 0.52}, "Ru": {"Vzz_1e21_V_per_m2": 1.26, "asymmetry": 0.66, "isotope": "101Ru", "quadrupole_coupling_size_MHz": 14.0, "highest_NQR_line_MHz": 3.92}, "Pt": {"Vzz_1e21_V_per_m2": -4.84, "asymmetry": 0.11, "Vzz_axis": "along c"}}}, "structure": {"cell": {"a": 3.814, "b": 3.819, "c": 3.934}, "sites": [["V", "1a", 0, 0, 0], ["W", "1d", 0.5, 0, 0.5], ["Ru", "1g", 0, 0.5, 0.5], ["Pt", "1f", 0.5, 0.5, 0]], "relaxed_in": "r²SCAN", "starting_structure": "a calculated one from the Alexandria database"}, "ground_state": {"method": "r²SCAN", "program": "dft", "energy_above_hull_meV_per_atom": 84, "magnetic_order": "none"}, "notes_on_the_results": {"notes": ["By Löwdin's projections in the DFT code, Pt's d orbitals hold 8.78 electrons, and dxy + dx²−y² − (dxz + dyz)/2 − dz² is +0.01, with z along the axis of Vzz. These counts move charge from anions to cations, so they compare only between sites with like neighbours, and to about 0.03 electron. A positive imbalance makes Vzz more positive, but uneven p orbitals, which aren't counted, often outweigh it.", "The gradient at Pt is what is left of large parts that cancel.", "At V, W and Ru, a coarser mesh of k-points may change the gradient by up to a quarter, or by 0.04 × 10²¹ V/m² where it is small."]}, "run_times": {"this_property": ["r²SCAN single point with electric field gradients (4 atoms, 16,800 k-points): 3.8 min on 4 vCPUs (Intel Xeon).", "r²SCAN single point with electric field gradients on a coarser k-mesh as a check (4 atoms, 6,750 k-points): 99 s on 4 vCPUs (Intel Xeon).", "r²SCAN single point (4 atoms, 3,718 k-points): 39 s on 4 vCPUs (AMD EPYC).", "Together these used 24 vCPU-minutes."]}}